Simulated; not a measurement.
{"formula": "Na2UTi2Te6", "space_group": "C2/m", "property": "orbital make-up of the electronic states", "method": {"name": "r²SCAN+rVV10, with Löwdin's projections of the states", "program": "our DFT code", "known_error": "In our tests on 61 crystals, our DFT code and VASP agreed within 0.05 eV on a centre and 1 point on a share nine times in ten, but another choice of orbitals often changes a share by 10 to 60% of itself, and typically moves a centre by 0.1 eV, or by 0.3 for an early metal's d and 0.7 for a metal's p."}, "notes": ["Our DFT code projects the states on free atoms' orbitals, made orthogonal by Löwdin's method, and our own script averages over energy, so counts and shares are approximate.", "A shell's centre is the mean energy of the middle 80% of its filled states, over all its element's atoms, and its marks are the means around their 10% and 90% points. Its count includes its share of the bonds, so a formally empty shell has one too.", "Energies are from the Fermi level, and states are counted down to −12 eV, or −17 for U 6d, Ti 3d, Te 5s and Te 5p. A shell may have gaps between its marks, so its centre is a mean and needn't be a level. Weight in a distant band can pull a mark far out, and the centre too.", "In reality the 5f states of U are much changed by spin–orbit coupling and by correlation, which are left out, so their figures are only a rough guide.", "Densities of states are of both spins, and are converged to about 5%, except beside narrow peaks and in dips. Those at the Fermi level are averaged over about 0.1 eV, so beside a steep edge they take in its tail.", "The rest of the states lies in shells that aren't named, such as most elements' outer s, or in no orbital, as between the atoms. Most metals' empty p shells aren't projected on, so their neighbours' counts and shares take in part of that weight.", "The d shell of U is wide enough to take in part of the neighbours' states, so its weight in the filled states and at the Fermi level can be too high.", "These states are calculated without spin–orbit coupling, which would split Te 5p.", "The remaining notes are on the crystal's structure and ground state.", "A partly filled 5f shell has several states in r²SCAN, and a calculation can end in one that is up to 0.1 eV per atom above the lowest, with another gap and another ranking of the magnetic orders. In our tests, r²SCAN's volumes for metals with moments on uranium ran from 4% too small to 7% too large.", "DFT can miss strong correlation in the 5f bands of uranium, so the real states at the Fermi level may be quite different.", "r²SCAN+rVV10 can give a metal moments that are too large, or that the real one lacks, and can choose the wrong order."], "caution": "The crystal's structure or ground state is in some doubt; see the notes after the results.", "values": {"filled_shells": {"U 6d": {"electrons_per_atom": 2.5, "centre_eV": null, "lower_mark_eV": null, "upper_mark_eV": -1.5}, "U 5f": {"electrons_per_atom": 3.0, "centre_eV": -0.89, "lower_mark_eV": -2.2, "upper_mark_eV": -0.4}, "Ti 3d": {"electrons_per_atom": 2.7, "centre_eV": -1.89, "lower_mark_eV": -4.8, "upper_mark_eV": -0.2}, "Te 5s": {"electrons_per_atom": 1.8, "centre_eV": -11.1, "lower_mark_eV": -11.7, "upper_mark_eV": -9.7}, "Te 5p": {"electrons_per_atom": 4.6, "centre_eV": -2.71, "lower_mark_eV": -4.2, "upper_mark_eV": -1.4}}, "states_at_the_fermi_level_per_eV_per_atom": 0.31, "mean_states_per_eV_per_atom_in_ranges_from_the_fermi_level": {"−1.5 to 0 eV": 0.48, "−0.3 to 0 eV": 0.37, "0 to 0.3 eV": 0.31, "0 to 1.5 eV": 0.77}, "shares_at_the_fermi_level_percent": {"Ti 3d": 65, "U 5f": 16, "Te 5p": 13, "U 6d": 3, "Te 5s": 1, "the rest": 2}, "states_at_the_fermi_level_per_eV_per_atom_of_its_element": {"U 6d": 0.11, "U 5f": 0.55, "Ti 3d": 1.1, "Te 5s": 0.003, "Te 5p": 0.072}}, "structure": {"cell": {"a": 7.102, "b": 12.462, "c": 7.829, "beta": 107.24}, "sites": [["Na", "4g", 0, 0.1549, 0], ["U", "2c", 0, 0, 0.5], ["Ti", "4h", 0, 0.3288, 0.5], ["Te", "4i", 0.2894, 0, 0.2801], ["Te", "8j", 0.2515, 0.1764, 0.7252]], "relaxed_in": "r²SCAN+rVV10", "starting_structure": "a calculated one from the Alexandria database"}, "ground_state": {"method": "r²SCAN+rVV10", "program": "our DFT code", "energy_above_hull_meV_per_atom": 30, "magnetic_order": "ferromagnetic", "kind_of_order_is_decided_in_this_method": false}, "notes_on_the_results": {"notes": ["Part of U 6d lies far down, among the s bands, which pull its lower mark down to −11.2 eV, and can pull its centre too, which comes out at −3.90 eV, so neither is given as a value.", "Within 1.5 eV of the Fermi level the density of states, per eV and atom and averaged over about 0.1 eV, is highest (1.39) at +1.20 eV. Within 1.5 eV of the Fermi level it is lowest (0.15) at −0.95 eV.", "The remaining notes are on the crystal's structure and ground state.", "The ground state's moments on uranium are the spins alone, without the orbital moments that spin–orbit coupling brings. The real moments on uranium, and their order, may be quite different, and in many such metals they vanish.", "The magnetic order is undecided, since an order that lay near or below parallel spins in rougher runs has no final run on this structure.", "A distortion to a lower symmetry strains the crystal by up to 0.4% and shifts atoms by up to 0.05 Å, which is averaged out in the structure that is given."]}, "run_times": {"this_property": ["Our DFT code, r²SCAN+rVV10 single point with density of states (22 atoms, 100 k-points, 480-point k-mesh for the density of states, spin-polarised): 15 min on 16 vCPUs (Intel Xeon)."]}}